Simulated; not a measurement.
{"material": "Pd(001) on Nb₂O₅(100) (B-type pentoxide structure)", "family": "metal films on oxides and halides", "design": {"metal": "Pd(001)", "substrate": "Nb2O5(100)"}, "interface": "Pd(001) on Nb₂O₅(100) (B-type pentoxide structure)", "metal_structure": "fcc", "model": "A clean film on a clean face, at 0 K. It is strained to a common cell with at least six of its atoms to a layer, and never to a smaller one or a multiple of that, even where the two lattices match, so it usually meets the face at many different sites. The work of adhesion is the work to part them, or twice the metal's surface energy if that is less. The contact angle follows from it by the Young–Dupré equation.", "method": "r²SCAN+rVV10 with PAW at 450 eV, in the DFT code. The learned potential PET-MAD searched for the face's reconstruction and the film's placing, and DFT relaxed the lowest that it found, with the ceramic's lower half held and the film's outer layers rigid. There is no dipole correction. Each material's crystal and surface energy, and an insulator's band edges, were calculated once beforehand, and aren't among this design's timed runs.", "check_against_measurements": {"summary": "The work of adhesion was compared with published wetting, mostly read at second hand (Harding 1970, Ogino 1973, Li 1992, Gladkikh 2015, and others). Nearly all is of liquid drops, whose works were divided by 0.78, the median ratio of the liquids' measured tensions to the calculated surface energies. On 46 pairs, changes were 0.73 J/m² off, against 0.84 for predicting none, but changes of substrate alone were no better than predicting none, and Fe, Co and Ni on silica came out about 1 J/m² too low. So the least change is supported only for a change of metal. A single contact angle, fitted to all pairs, does better, at 0.60. Pairs that reacted in the laboratory were left out, though some are allowed here, such as Ti on MgO. The angle was not scored, and the height and the barrier are unchecked. Three pairs that were found later, on Y₂O₃ and BaTiO₃, were missed by 0.4 to 0.6 J/m², and leave those figures nearly as they are. Only 16 of the listed crystals were compared, so the rest are unchecked, as are films of Sb, Bi and compounds.", "properties": {"work of adhesion": {"bar": "missed, with an error in a change of 0.73 J/m² where at most 0.45 was allowed, and 73% of signs right where 80% were needed", "least_change_taken_as_resolved": "0.8 J/m²"}}, "failed": {"a work of adhesion's change between two substrates": "an error in a change of 0.68 J/m², against a bar of 0.45 and 0.60 for predicting no change"}}, "known_limit": "The work to part is the strained film's, while the metal's surface energy is the unstrained one. The contact angle, the cap on the work of adhesion and any interface energy therefore mix the two, and may be biased where the strain changes the film's area by over 5%, as it does in this cell. The size of that bias wasn't calculated.", "warnings": ["A barrier below about 1 eV may be no barrier at all, since r²SCAN's Fermi level stops near its own conduction edge, which lies up to 0.8 eV below HSE06's.", "There is no Hubbard U, and no spin unless the metal is a magnet, so electrons that pass to the oxide's cations are poorly described."], "work_of_adhesion_J_per_m2": 1.21, "work_to_part_J_per_m2": 1.21, "work_to_part_before_sides_relax_J_per_m2": 1.41, "work_to_part_by_PET_MAD_J_per_m2": 0.82, "given_back_as_sides_relax_J_per_m2": {"film": 0.03, "ceramic": 0.18}, "contact_angle_degrees": 115, "metal_surface_energy_J_per_m2": 2.1, "ceramic_surface_energy_mean_of_both_faces_J_per_m2": 1.17, "first_layer_above_highest_ceramic_atom_angstrom": 1.75, "first_layer_to_nearest_ceramic_atom": {"Pd–O": {"least_angstrom": 2.09, "mean_angstrom": 2.28, "film_atoms": 10, "film_atoms_near_the_least": 8, "near_means_within_angstrom": 0.35}, "Pd–Nb": {"least_angstrom": 2.86, "mean_angstrom": 3.08, "film_atoms": 10, "film_atoms_near_the_least": 8, "near_means_within_angstrom": 0.35}}, "in_the_top_angstrom_of_a_cell_of_the_bare_face": "4 O and 2 Nb", "area_angstrom2": 81.0, "film_principal_strains": [0.0614, 0.0082], "angle_as_laid_between_film_shortest_in_plane_bond_and_face_shortest_repeat_degrees": 0.0, "k_mesh": [5, 2, 1], "electron_barrier_with_HSE06_edges_eV": 0.6, "ceramic_HSE06_gap_on_its_mesh_eV": 4.18, "barrier_range_over_the_middle_atoms_eV": 0.1, "barrier_definition": "The bulk's HSE06 conduction edge, lined up on the electrostatic potential at the slab's middle atoms, less the slab's r²SCAN+rVV10 Fermi level. The range is the span of those atoms' line-ups. That span is between single sites of a thin, relaxed slab, and isn't the mean's error. In 173 test designs the innermost atoms alone moved the mean by at most about 0.25 eV.", "bulk_HSE06_and_r2SCAN_edges_seconds_on_16_CPUs": 34, "crystals": ["Nb₂O₅ is indexed in C2/c, with a = 12.775 Å, b = 4.868 Å, c = 5.549 Å, β = 105.1°, as DFT relaxed it. It started from the Crystallography Open Database's entry 1528678, which PET-MAD relaxed first."], "structure_relaxed_by_PET_MAD": {"cell_angstrom": [[0.0, 5.549, 0.0], [-14.604, 0.0, 0.0], [0.0, 0.0, 29.975]], "elements": ["O", "O", "O", "O", "O", "O", "Nb", "Nb", "Nb", "Nb", "Nb", "Nb", "O", "O", "O", "O", "O", "O", "O", "O", "O", "O", "O", "O", "O", "O", "O", "O", "O", "O", "Nb", "Nb", "Nb", "Nb", "Nb", "Nb", "O", "O", "O", "O", "O", "O", "O", "O", "O", "O", "O", "O", "Nb", "Nb", "Nb", "Nb", "Nb", "Nb", "O", "O", "O", "O", "O", "O", "O", "O", "O", "O", "O", "O", "O", "O", "O", "O", "O", "O", "Nb", "Nb", "Nb", "Nb", "Nb", "Nb", "O", "O", "O", "O", "O", "O", "Pd", "Pd", "Pd", "Pd", "Pd", "Pd", "Pd", "Pd", "Pd", "Pd", "Pd", "Pd", "Pd", "Pd", "Pd", "Pd", "Pd", "Pd", "Pd", "Pd", "Pd", "Pd", "Pd", "Pd", "Pd", "Pd", "Pd", "Pd", "Pd", "Pd", "Pd", "Pd", "Pd", "Pd", "Pd", "Pd", "Pd", "Pd", "Pd", "Pd"], "positions_angstrom": [[-5.029, 3.456, 5.5], [-0.161, 3.456, 5.5], [-9.897, 3.456, 5.5], [-9.573, 0.683, 5.501], [-4.705, 0.683, 5.501], [-14.441, 0.683, 5.501], [-8.656, 4.612, 6.29], [-3.788, 4.612, 6.29], [-13.524, 4.612, 6.29], [-5.95, 1.837, 6.291], [-1.082, 1.837, 6.291], [-10.818, 1.837, 6.291], [-7.414, 3.198, 6.31], [-2.546, 3.198, 6.31], [-12.282, 3.198, 6.31], [-7.188, 0.423, 6.31], [-2.32, 0.423, 6.31], [-12.056, 0.423, 6.31], [-5.371, 1.952, 8.089], [-0.503, 1.952, 8.089], [-10.239, 1.952, 8.089], [-9.233, 4.726, 8.088], [-4.365, 4.726, 8.088], [-14.102, 4.726, 8.088], [-7.579, 1.088, 9.42], [-2.711, 1.088, 9.42], [-12.448, 1.088, 9.42], [-7.025, 3.862, 9.42], [-2.157, 3.862, 9.42], [-11.893, 3.862, 9.42], [-6.05, 2.398, 9.815], [-1.182, 2.398, 9.815], [-10.918, 2.398, 9.815], [-8.554, 5.172, 9.814], [-3.686, 5.172, 9.814], [-13.422, 5.172, 9.814], [-5.218, 0.518, 10.628], [-0.35, 0.518, 10.628], [-10.087, 0.518, 10.628], [-9.386, 3.292, 10.628], [-4.518, 3.292, 10.628], [-14.254, 3.292, 10.628], [-6.952, 2.234, 11.744], [-2.09, 2.234, 11.742], [-11.829, 2.22, 11.742], [-7.645, 5.008, 11.742], [-2.786, 5.009, 11.741], [-12.52, 5.001, 11.742], [-6.104, 0.341, 12.506], [-1.249, 0.34, 12.526], [-10.969, 0.327, 12.501], [-8.494, 3.112, 12.527], [-3.623, 3.121, 12.524], [-13.379, 3.101, 12.492], [-5.146, 4.433, 12.954], [-0.289, 4.426, 12.938], [-10.02, 4.412, 12.928], [-9.452, 1.649, 12.937], [-4.584, 1.662, 12.944], [-14.335, 1.646, 12.949], [-7.876, 3.595, 14.323], [-2.923, 3.564, 14.31], [-12.706, 3.517, 14.278], [-6.792, 0.818, 14.282], [-1.946, 0.787, 14.303], [-11.599, 0.711, 14.311], [-9.544, 5.211, 16.348], [-4.542, 5.417, 15.888], [-14.484, 5.22, 15.85], [-5.125, 2.641, 15.904], [-0.251, 2.446, 16.104], [-9.913, 2.439, 15.892], [-8.41, 3.636, 16.116], [-3.578, 3.69, 16.052], [-13.367, 3.674, 16.003], [-6.093, 0.92, 16.003], [-1.361, 0.873, 16.076], [-11.025, 0.895, 16.068], [-7.503, 2.117, 16.918], [-2.73, 2.106, 16.871], [-12.399, 2.032, 16.769], [-6.977, 4.886, 16.744], [-2.216, 4.89, 17.023], [-12.037, 4.812, 16.8], [-18.302, 4.698, 18.808], [-15.298, 4.695, 18.785], [-12.477, 4.672, 18.849], [-9.458, 4.677, 18.767], [-21.101, 4.67, 18.792], [-18.296, 7.477, 18.789], [-15.294, 7.457, 18.841], [-12.387, 7.45, 18.86], [-9.51, 7.455, 18.826], [-21.092, 7.434, 18.816], [-19.705, 6.14, 20.685], [-16.784, 6.11, 20.68], [-13.876, 6.108, 20.7], [-10.934, 6.104, 20.703], [-8.026, 6.103, 20.675], [-19.704, 3.359, 20.683], [-16.784, 3.339, 20.676], [-13.869, 3.35, 20.705], [-10.917, 3.34, 20.684], [-8.026, 3.337, 20.674], [-18.244, 4.737, 22.529], [-15.323, 4.737, 22.529], [-12.402, 4.737, 22.529], [-9.482, 4.737, 22.529], [-21.165, 4.737, 22.529], [-18.244, 7.511, 22.529], [-15.323, 7.511, 22.529], [-12.402, 7.511, 22.529], [-9.482, 7.511, 22.529], [-21.165, 7.511, 22.529], [-19.705, 6.124, 24.475], [-16.784, 6.124, 24.475], [-13.863, 6.124, 24.475], [-10.942, 6.124, 24.475], [-8.021, 6.124, 24.475], [-19.705, 3.35, 24.475], [-16.784, 3.35, 24.475], [-13.863, 3.35, 24.475], [-10.942, 3.35, 24.475], [-8.021, 3.35, 24.475]]}, "structure_relaxed_by_DFT": {"cell_angstrom": [[0.0, 5.549, 0.0], [-14.604, 0.0, 0.0], [0.0, 0.0, 29.975]], "elements": ["O", "O", "O", "O", "O", "O", "Nb", "Nb", "Nb", "Nb", "Nb", "Nb", "O", "O", "O", "O", "O", "O", "O", "O", "O", "O", "O", "O", "O", "O", "O", "O", "O", "O", "Nb", "Nb", "Nb", "Nb", "Nb", "Nb", "O", "O", "O", "O", "O", "O", "O", "O", "O", "O", "O", "O", "Nb", "Nb", "Nb", "Nb", "Nb", "Nb", "O", "O", "O", "O", "O", "O", "O", "O", "O", "O", "O", "O", "O", "O", "O", "O", "O", "O", "Nb", "Nb", "Nb", "Nb", "Nb", "Nb", "O", "O", "O", "O", "O", "O", "Pd", "Pd", "Pd", "Pd", "Pd", "Pd", "Pd", "Pd", "Pd", "Pd", "Pd", "Pd", "Pd", "Pd", "Pd", "Pd", "Pd", "Pd", "Pd", "Pd", "Pd", "Pd", "Pd", "Pd", "Pd", "Pd", "Pd", "Pd", "Pd", "Pd", "Pd", "Pd", "Pd", "Pd", "Pd", "Pd", "Pd", "Pd", "Pd", "Pd"], "positions_angstrom": [[-5.029, 3.456, 5.5], [-0.161, 3.456, 5.5], [-9.897, 3.456, 5.5], [-9.573, 0.683, 5.501], [-4.705, 0.683, 5.501], [-14.441, 0.683, 5.501], [-8.656, 4.612, 6.29], [-3.788, 4.612, 6.29], [-13.524, 4.612, 6.29], [-5.95, 1.837, 6.291], [-1.082, 1.837, 6.291], [-10.818, 1.837, 6.291], [-7.414, 3.198, 6.31], [-2.546, 3.198, 6.31], [-12.282, 3.198, 6.31], [-7.188, 0.423, 6.31], [-2.32, 0.423, 6.31], [-12.056, 0.423, 6.31], [-5.371, 1.952, 8.089], [-0.503, 1.952, 8.089], [-10.239, 1.952, 8.089], [-9.233, 4.726, 8.088], [-4.365, 4.726, 8.088], [-14.102, 4.726, 8.088], [-7.579, 1.088, 9.42], [-2.711, 1.088, 9.42], [-12.448, 1.088, 9.42], [-7.025, 3.862, 9.42], [-2.157, 3.862, 9.42], [-11.893, 3.862, 9.42], [-6.05, 2.398, 9.815], [-1.182, 2.398, 9.815], [-10.918, 2.398, 9.815], [-8.554, 5.172, 9.814], [-3.686, 5.172, 9.814], [-13.422, 5.172, 9.814], [-5.218, 0.518, 10.628], [-0.35, 0.518, 10.628], [-10.087, 0.518, 10.628], [-9.386, 3.292, 10.628], [-4.518, 3.292, 10.628], [-14.254, 3.292, 10.628], [-6.953, 2.238, 11.72], [-2.09, 2.238, 11.72], [-11.824, 2.222, 11.722], [-7.65, 5.01, 11.719], [-2.788, 5.011, 11.721], [-12.526, 4.997, 11.722], [-6.125, 0.362, 12.53], [-1.26, 0.356, 12.549], [-10.985, 0.342, 12.516], [-8.486, 3.124, 12.541], [-3.612, 3.138, 12.541], [-13.364, 3.118, 12.514], [-5.145, 4.45, 12.938], [-0.289, 4.433, 12.928], [-10.02, 4.418, 12.907], [-9.456, 1.653, 12.927], [-4.595, 1.678, 12.934], [-14.338, 1.651, 12.922], [-7.858, 3.62, 14.276], [-2.915, 3.594, 14.275], [-12.722, 3.486, 14.266], [-6.829, 0.833, 14.254], [-1.947, 0.828, 14.271], [-11.619, 0.696, 14.275], [-9.552, 5.194, 16.371], [-4.532, 5.487, 15.802], [-14.517, 5.203, 15.725], [-5.224, 2.719, 15.799], [-0.276, 2.434, 16.245], [-9.904, 2.431, 15.746], [-8.42, 3.634, 16.098], [-3.66, 3.693, 16.024], [-13.408, 3.694, 16.017], [-6.09, 0.929, 16.002], [-1.379, 0.862, 16.095], [-11.005, 0.919, 16.052], [-7.554, 2.114, 16.885], [-2.819, 2.102, 16.726], [-12.387, 2.04, 16.684], [-6.98, 4.891, 16.647], [-2.235, 4.888, 16.961], [-12.052, 4.822, 16.703], [-18.288, 4.703, 18.705], [-15.258, 4.698, 18.693], [-12.47, 4.726, 18.76], [-9.462, 4.698, 18.654], [-21.054, 4.715, 18.707], [-18.283, 7.478, 18.698], [-15.261, 7.463, 18.71], [-12.362, 7.501, 18.769], [-9.519, 7.481, 18.721], [-21.045, 7.483, 18.717], [-19.677, 6.14, 20.592], [-16.754, 6.121, 20.556], [-13.85, 6.119, 20.599], [-10.924, 6.119, 20.591], [-7.999, 6.115, 20.551], [-19.684, 3.36, 20.591], [-16.765, 3.339, 20.554], [-13.842, 3.36, 20.604], [-10.906, 3.359, 20.577], [-8.005, 3.355, 20.548], [-18.223, 4.745, 22.386], [-15.302, 4.745, 22.386], [-12.382, 4.745, 22.386], [-9.461, 4.745, 22.386], [-21.144, 4.745, 22.386], [-18.223, 7.519, 22.386], [-15.302, 7.519, 22.386], [-12.382, 7.519, 22.386], [-9.461, 7.519, 22.386], [-21.144, 7.519, 22.386], [-19.684, 6.132, 24.332], [-16.763, 6.132, 24.332], [-13.842, 6.132, 24.332], [-10.921, 6.132, 24.332], [-8.0, 6.132, 24.332], [-19.684, 3.358, 24.332], [-16.763, 3.358, 24.332], [-13.842, 3.358, 24.332], [-10.921, 3.358, 24.332], [-8.0, 3.358, 24.332]]}, "run_times": ["search of a film's placings with PET-MAD (124 atoms): 103 s on 16 vCPUs (AMD EPYC).", "r²SCAN+rVV10 relaxation of a slab, 5 runs (40 to 124 atoms): 37 to 672 s each on 16 vCPUs (AMD EPYC, Intel Xeon).", "r²SCAN+rVV10 levels of a slab (124 atoms): 143 s on 16 vCPUs (Intel Xeon)."]}